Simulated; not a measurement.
{"formula": "C6H4ClN3O5", "space_group": "P2_1/c", "property": "electric field gradients and quadrupole couplings", "method": {"name": "r²SCAN+rVV10", "program": "dft", "known_error": "In our tests on 74 crystals, 83 quadrupole couplings of various elements lay typically 10% from the measured ones, and within 25% four times in five, though small ones can be far off."}, "notes": ["The gradients are for atoms at rest. Vzz is the tensor's principal value of largest size. A coupling is the size of eQVzz/h, for the isotope's tabulated quadrupole moment Q (Stone, IAEA, INDC(NDS)-0833, 2021). A site's number counts its element's sites in the structure's order.", "Our tests had no ²H, and no ¹⁴N in a molecule. Where water or a CH₃, NH₃ or NH₄ group turns, a measured coupling is an average, and can be far smaller.", "The remaining notes are on the crystal's structure and ground state.", "In a crystal of molecules, the gap in r²SCAN+rVV10 was typically 35 to 45% narrower than by G₀W₀ in our tests."], "values": {"sites": {"C1": {"Vzz_1e21_V_per_m2": -3.05, "asymmetry": 0.43}, "C2": {"Vzz_1e21_V_per_m2": 2.38, "asymmetry": 0.49}, "C3": {"Vzz_1e21_V_per_m2": 1.78, "asymmetry": 0.22}, "C4": {"Vzz_1e21_V_per_m2": 5.62, "asymmetry": 0.12}, "C5": {"Vzz_1e21_V_per_m2": -2.78, "asymmetry": 0.34}, "C6": {"Vzz_1e21_V_per_m2": 2.04, "asymmetry": 0.48}, "H1": {"Vzz_1e21_V_per_m2": 2.73, "asymmetry": 0.09, "isotope": "2H", "quadrupole_coupling_size_MHz": 0.189, "highest_NQR_line_MHz": 0.146}, "H2": {"Vzz_1e21_V_per_m2": 2.69, "asymmetry": 0.09, "isotope": "2H", "quadrupole_coupling_size_MHz": 0.186, "highest_NQR_line_MHz": 0.144}, "H3": {"Vzz_1e21_V_per_m2": 2.66, "asymmetry": 0.1, "isotope": "2H", "quadrupole_coupling_size_MHz": 0.184, "highest_NQR_line_MHz": 0.142}, "H4": {"Vzz_1e21_V_per_m2": 2.79, "asymmetry": 0.09, "isotope": "2H", "quadrupole_coupling_size_MHz": 0.193, "highest_NQR_line_MHz": 0.149}, "O1": {"Vzz_1e21_V_per_m2": -22.4, "asymmetry": 0.64, "isotope": "17O", "quadrupole_coupling_size_MHz": 13.9, "highest_NQR_line_MHz": 3.89}, "O2": {"Vzz_1e21_V_per_m2": -22.1, "asymmetry": 0.64, "isotope": "17O", "quadrupole_coupling_size_MHz": 13.7, "highest_NQR_line_MHz": 3.84}, "O3": {"Vzz_1e21_V_per_m2": -22.6, "asymmetry": 0.56, "isotope": "17O", "quadrupole_coupling_size_MHz": 14.0, "highest_NQR_line_MHz": 3.98}, "O4": {"Vzz_1e21_V_per_m2": -22.3, "asymmetry": 0.59, "isotope": "17O", "quadrupole_coupling_size_MHz": 13.8, "highest_NQR_line_MHz": 3.91}, "O5": {"Vzz_1e21_V_per_m2": 16.5, "asymmetry": 0.48, "isotope": "17O", "quadrupole_coupling_size_MHz": 10.2, "highest_NQR_line_MHz": 2.94}, "N1": {"Vzz_1e21_V_per_m2": -1.92, "asymmetry": 0.35, "isotope": "14N", "quadrupole_coupling_size_MHz": 0.948, "highest_NQR_line_MHz": 0.794}, "N2": {"Vzz_1e21_V_per_m2": -9.94, "asymmetry": 0.23, "isotope": "14N", "quadrupole_coupling_size_MHz": 4.91, "highest_NQR_line_MHz": 3.97}, "N3": {"Vzz_1e21_V_per_m2": -2.22, "asymmetry": 0.24, "isotope": "14N", "quadrupole_coupling_size_MHz": 1.1, "highest_NQR_line_MHz": 0.888}, "Cl": {"Vzz_1e21_V_per_m2": 37.7, "asymmetry": 0.23, "Vzz_axis": "towards a neighbouring C", "isotope": "35Cl", "quadrupole_coupling_size_MHz": 74.5, "highest_NQR_line_MHz": 37.6}}}, "structure": {"cell": {"a": 6.51, "b": 10.924, "c": 12.767, "beta": 111.92}, "sites": [["C", "4e", 0.0245, 0.054, 0.1479], ["C", "4e", 0.1123, 0.145, 0.1017], ["C", "4e", 0.1625, 0.502, 0.7482], ["C", "4e", 0.3093, 0.1701, 0.5196], ["C", "4e", 0.3317, 0.1819, 0.1583], ["C", "4e", 0.4485, 0.1206, 0.2602], ["H", "4e", 0.0067, 0.1903, 0.0252], ["H", "4e", 0.1668, 0.1244, 0.5272], ["H", "4e", 0.2564, 0.2357, 0.4501], ["H", "4e", 0.4226, 0.1032, 0.509], ["O", "4e", 0.0511, 0.172, 0.7611], ["O", "4e", 0.1756, 0.6131, 0.904], ["O", "4e", 0.18, 0.5792, 0.1434], ["O", "4e", 0.2951, 0.7339, 0.6438], ["O", "4e", 0.4343, 0.2324, 0.6239], ["N", "4e", 0.0899, 0.6031, 0.8015], ["N", "4e", 0.3692, 0.032, 0.3021], ["N", "4e", 0.3229, 0.658, 0.1704], ["Cl", "4e", 0.2542, 0.525, 0.4151]], "relaxed_in": "r²SCAN+rVV10", "starting_structure": "a measured one from the Crystallography Open Database"}, "ground_state": {"method": "r²SCAN+rVV10", "program": "dft", "energy_above_hull_meV_per_atom": 621, "magnetic_order": "none"}, "notes_on_the_results": {"notes": ["By Löwdin's projections, Cl's p orbital along the axis of Vzz holds 1.24 electrons, and the two across it 1.92 each on average. These counts move charge from anions to cations, so they compare only between sites with like neighbours, and to about 0.03 electron. In our tests such counts followed large changes of a gradient, but not always those of about 10%.", "The remaining notes are on the crystal's structure and ground state.", "Its volume ends 8% smaller and its cell's c ends 7% shorter than in the measured structure from which it began. The calculation leaves out thermal and zero-point expansion."]}, "run_times": {"this_property": ["r²SCAN+rVV10 single point with electric field gradients (76 atoms, 54 k-points): 48 s on 16 vCPUs (Intel Xeon).", "r²SCAN+rVV10 single point (76 atoms, 54 k-points): 1.7 min on 16 vCPUs (Intel Xeon).", "Together these used 40 vCPU-minutes."]}}